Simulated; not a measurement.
{"formula": "Mg2NbPt3", "space_group": "P4/mmm", "property": "electric field gradients and quadrupole couplings", "method": {"name": "r²SCAN", "program": "dft", "known_error": "These runs use's own PAW data, which differ from the ground state's."}, "notes": ["The gradients are for atoms at rest. Vzz is the tensor's principal value of largest size. A coupling is the size of eQVzz/h, for the isotope's tabulated quadrupole moment Q (Stone, IAEA, INDC(NDS)-0833, 2021). A site's number counts its element's sites in the structure's order.", "Spin–orbit coupling is left out, which can move the gradients at and beside Pt. In our tests it moved some heavy elements' by next to nothing, and Bi's in Bi₂Se₃ by over half."], "caution": "Some of these results are doubtful; see the notes after them.", "structure": {"cell": {"a": 2.903, "c": 11.177}, "sites": [["Mg", "2g", 0, 0, 0.3406], ["Nb", "1a", 0, 0, 0], ["Pt", "1d", 0.5, 0.5, 0.5], ["Pt", "2h", 0.5, 0.5, 0.1722]], "relaxed_in": "r²SCAN", "starting_structure": "a calculated one from the Alexandria database"}, "values": {"sites": {"Mg": {"Vzz_1e21_V_per_m2": -0.34, "asymmetry": 0.0, "isotope": "25Mg", "quadrupole_coupling_size_MHz": 1.65, "highest_NQR_line_MHz": 0.494}, "Nb": {"Vzz_1e21_V_per_m2": 0.1, "asymmetry": 0.0, "isotope": "93Nb", "quadrupole_coupling_size_MHz": 0.811, "highest_NQR_line_MHz": 0.135}, "Pt1": {"Vzz_1e21_V_per_m2": 18.5, "asymmetry": 0.0, "Vzz_axis": "along c"}, "Pt2": {"Vzz_1e21_V_per_m2": 4.7, "asymmetry": 0.0, "Vzz_axis": "along c"}}}, "ground_state": {"method": "r²SCAN", "program": "dft", "energy_above_hull_meV_per_atom": 18, "magnetic_order": "none"}, "notes_on_the_results": {"notes": ["By Löwdin's projections in the DFT code, Pt1's d orbitals hold 9.40 electrons, and dxy + dx²−y² − (dxz + dyz)/2 − dz² is −0.07, with z along the axis of Vzz; Pt2's d orbitals hold 9.09 electrons, and dxy + dx²−y² − (dxz + dyz)/2 − dz² is −0.06, with z along the axis of Vzz. These counts move charge from anions to cations, so they compare only between sites with like neighbours, and to about 0.03 electron. A positive imbalance makes Vzz more positive, but uneven p orbitals, which aren't counted, often outweigh it.", "The gradient at Pt1 and Pt2 is what is left of large parts that cancel.", "At Mg and Nb, a coarser mesh of k-points may change the gradient by up to a quarter, or by 0.04 × 10²¹ V/m² where it is small.", "We haven't compared a gradient at Pt1 and Pt2 with measurement, so the known error doesn't cover it."]}, "run_times": {"this_property": ["r²SCAN single point with electric field gradients (6 atoms, 3,920 k-points): 33 s on 4 vCPUs (Intel Xeon).", "r²SCAN single point with electric field gradients on a coarser k-mesh as a check (6 atoms, 1,936 k-points): 23 s on 4 vCPUs (Intel Xeon).", "r²SCAN single point (6 atoms, 864 k-points): 16 s on 4 vCPUs (AMD EPYC).", "Together these used 4.8 vCPU-minutes."]}}